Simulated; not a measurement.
{"material": "amorphous ZnSnO₃", "defect": "Cl in place of O", "method": "These results are calculated by density functional theory, in the hybrid HSE06 unless a key names another functional. The film is modelled by 6 periodic cells, with no surface, which were chosen from 8 for a low energy and a wide gap. First the learned potential PET-MAD-S 1.6 quenched them from the melt at about 60 K/ps, with springs to keep hot anions from pairing. r²SCAN then aged each by keeping whichever of over 100 local disturbances lowered it, and r²SCAN+rVV10 relaxed it to zero stress. Plain r²SCAN then relaxed its atoms once more. Each site is a random O atom of a cell. The film only relaxes about the defect, and isn't melted or annealed with it, so an impurity that was there during growth may be bonded otherwise. Our plane-wave PAW DFT code relaxed each charge at fixed volume and spin, first in r²SCAN (500 eV) from distorted starts and from the neighbouring charges' structures, and then in HSE06 (450 eV) from the best of those, at the k-point (¼, ¼, ¼), with Γ too for the band edges. Spin–orbit coupling and zero-point motion are left out. Charged cells have Kumagai and Oba's correction, and vertical levels that of Gake et al., both in our own code, with the film's dielectric constants from perturbation theory in r²SCAN, at Γ in one to three of its cells.", "known_error": "In our tests, mostly on vacancies, H and main-group guests in oxides and nitrides, a site's thermodynamic level in HSE06 moved by 0.05 eV in VASP at the same structures (root mean square), by 0.2 in a cell four times as large, and by 0.2 with 60% more starts, which moved a mean of six sites by 0.1. Most hardly moved, and a few by 1 eV or more. Those starts moved HSE06's vertical levels by 0.4 eV, and formation energies in both HSE06 and r²SCAN by 0.2, apart from two sites in Si₃N₄. Where we compared them, HSE06's gaps of such cells lay from about 1.5 eV under measured ones (SiO₂ and AlN) to about 1 over (Nb₂O₅), so whether a level near an edge is in a real film's gap isn't settled.", "check_against_measurements": "In HSE06, eleven vertical levels in amorphous oxides were 0.9 eV from measured absorption, photoemission and detrapping energies (root mean square), which misses our bar of 0.6, though an absorption also has the attraction that these leave out. The error in a change was 1.2 eV, against 2.1 for predicting none. HSE06's thermodynamic levels in two silicate glasses failed against redox potentials in melts: under 80% of pairs were in order, and changes were worse than predicting none. A melt compensates each charge and these cells don't, and the errors follow the defect's charge, by about 1 eV for each unit.", "definitions": "A level is the Fermi level at which two relaxed charges are equal in energy, whatever barrier lies between them. A vertical level keeps the atoms of its first charge, and has no attraction between electron and hole. Each method's edges are its own highest filled and lowest empty levels of the same cell with nothing added. They can be tail states, and they and the film's own traps can lie on the miscoordinated atoms that a fast quench leaves. U is the level at which a charge gains an electron less that at which it loses one. It is given only at sites where every carrier is on or beside the defect, so its mean needn't be the difference of the mean levels. A carrier counts as spread if under about half of it lies in a sphere of 15 atoms' volume. So small a cell can't hold a shallow, hydrogen-like state. A state with no unpaired electron is spin-restricted. Each method has its own state of each charge, which is the lowest that it found, except that one with a spread carrier has to be 0.7 eV lower to count, and one with a carrier trapped elsewhere 0.5 eV. Charges that weren't tried can be lower, as the film itself can trap further carriers. A bond is any contact within 0.45 Å of the covalent radii's sum that no third atom bridges at over 80°. Formation energies have the Fermi level at the method's own valence edge, and exchange atoms with Cl₂ molecules and O₂ molecules. They leave out what the glass itself gained, where undoing the defect shows a gain.", "charges_tried": ["+1", "0", "−1"], "sites": 6, "levels": [{"charges": "+1/0", "above_valence_edge_in_hse06_ev": {"mean": 3.04, "standard_deviation": 0.02, "sites": 3}, "below_conduction_edge_in_hse06_ev": {"mean": -0.51, "standard_deviation": 0.1, "sites": 3}, "above_valence_edge_by_site_in_hse06_ev": [null, null, 3.03, null, 3.03, 3.06], "above_valence_edge_in_r2scan_ev": {"mean": 1.96, "standard_deviation": 0.07, "sites": 2}, "notes_on_hse06": ["At 3 of the 6 sites there is no value, as a carrier is spread over the cell at charge 0.", "At 3 of the 6 sites it lies above the conduction edge, so charge 0 is at best metastable.", "At 3 of the 6 sites a carrier lies mainly on the film's atoms beyond the defect's first neighbours at charge 0, in a trap that the film has anyway or that the defect made."]}, {"charges": "0/−1", "above_valence_edge_in_hse06_ev": {"mean": 2.51, "standard_deviation": 0.66, "sites": 3}, "below_conduction_edge_in_hse06_ev": {"mean": 0.02, "standard_deviation": 0.54, "sites": 3}, "above_valence_edge_by_site_in_hse06_ev": [null, null, 2.37, null, 1.93, 3.23], "above_valence_edge_in_r2scan_ev": {"mean": 1.3, "standard_deviation": 0.21, "sites": 2}, "notes_on_hse06": ["At 2 of the 6 sites there is no value, as a carrier is spread over the cell at charge 0 and −1.", "At 2 of the 6 sites neither charge is the lowest anywhere in the gap.", "At 2 of the 6 sites a carrier lies mainly on the film's atoms beyond the defect's first neighbours at charge 0, in a trap that the film has anyway or that the defect made.", "At 1 of the 6 sites there is no value, as a carrier is spread over the cell at charge 0.", "At 1 of the 6 sites a carrier lies mainly on the film's atoms beyond the defect's first neighbours at charge 0 and −1, in a trap that the film has anyway or that the defect made.", "At 1 of the 6 sites it lies above the conduction edge, so charge −1 is at best metastable."]}, {"charges": "+1/−1", "above_valence_edge_in_hse06_ev": {"mean": 2.84, "standard_deviation": 0.3, "sites": 4}, "below_conduction_edge_in_hse06_ev": {"mean": -0.31, "standard_deviation": 0.23, "sites": 4}, "above_valence_edge_by_site_in_hse06_ev": [null, 3.03, 2.7, null, 2.48, 3.14], "above_valence_edge_where_all_carriers_are_on_or_beside_the_defect_in_hse06_ev": {"mean": 2.89, "standard_deviation": 0.36, "sites": 3}, "above_valence_edge_in_r2scan_ev": {"mean": 1.86, "standard_deviation": 0.28, "sites": 4}, "notes_on_hse06": ["At 4 of the 6 sites it lies above the conduction edge, so charge −1 is at best metastable.", "At 2 of the 6 sites there is no value, as a carrier is spread over the cell at charge −1.", "At 1 of the 6 sites a carrier lies mainly on the film's atoms beyond the defect's first neighbours at charge −1, in a trap that the film has anyway or that the defect made."]}], "states_in_hse06": [{"charge": "+1", "sites_where_it_is_the_lowest_of_the_charges_tried_somewhere_in_the_gap": 6, "sites_by_unpaired_electrons": {"0": 6}, "bonds_of_the_added_Cl": {"Sn": {"mean_number": 1.7, "mean_length_angstrom": 2.55}, "Zn": {"mean_number": 1.3, "mean_length_angstrom": 2.46}}, "formation_energy_in_hse06_ev": {"mean": -0.52, "standard_deviation": 0.39, "sites": 6}, "formation_energy_in_r2scan_ev": {"mean": 0.26, "standard_deviation": 0.37, "sites": 6}}, {"charge": "0", "sites_by_where_its_carriers_lie": {"some spread over the cell": 3, "some trapped elsewhere in the film": 3}, "sites_where_it_is_the_lowest_of_the_charges_tried_somewhere_in_the_gap": 0, "sites_by_unpaired_electrons": {"1": 3}, "sites_by_element_with_most_spin": {"Sn": 3}, "spin_on_the_added_Cl_where_the_state_has_unpaired_electrons": {"mean": 0.03, "standard_deviation": 0.02, "sites": 3}, "bonds_of_the_added_Cl": {"Sn": {"mean_number": 2.0, "mean_length_angstrom": 2.64}, "Zn": {"mean_number": 1.3, "mean_length_angstrom": 2.48}}, "formation_energy_in_hse06_ev": {"mean": 2.83, "standard_deviation": 0.19, "sites": 3}, "formation_energy_in_r2scan_ev": {"mean": 2.67, "standard_deviation": 0.06, "sites": 2}}, {"charge": "−1", "sites_by_where_its_carriers_lie": {"on or beside the defect": 3, "some spread over the cell": 2, "some trapped elsewhere in the film": 1}, "sites_where_it_is_the_lowest_of_the_charges_tried_somewhere_in_the_gap": 0, "sites_by_unpaired_electrons": {"0": 4}, "the_guests_spin_and_bonds_are_of": "the 3 of these sites with no carrier elsewhere", "bonds_of_the_added_Cl": {"Sn": {"mean_number": 1.7, "mean_length_angstrom": 2.64}, "Zn": {"mean_number": 1.0, "mean_length_angstrom": 2.4}}, "formation_energy_in_hse06_ev": {"mean": 5.34, "standard_deviation": 0.39, "sites": 4}, "formation_energy_in_r2scan_ev": {"mean": 4.12, "standard_deviation": 0.21, "sites": 4}}], "film": {"cells": 6, "atoms_in_a_cell": {"O": 63, "Sn": 21, "Zn": 21}, "atoms_of_all_its_cells_by_number_of_bonds_in_r2scan": {"O": {"2": 3, "3": 251, "4": 124}, "Sn": {"4": 1, "5": 35, "6": 90}, "Zn": {"3": 5, "4": 87, "5": 31, "6": 3}}, "density_in_r2scan_rvv10_g_per_cm3": 6.31, "static_dielectric_constant_in_r2scan": 15.21, "electronic_dielectric_constant_in_r2scan": 4.31, "gap_in_hse06_ev": 2.5, "gap_in_r2scan_ev": 1.29, "cells_found_to_trap_one_hole_stably_with_nothing_added_in_hse06": "6 of 6", "level_of_that_hole_above_valence_edge_in_hse06_ev": {"mean": 0.72, "standard_deviation": 0.16, "sites": 6}, "cells_found_to_trap_one_electron_stably_with_nothing_added_in_hse06": "0 of 6"}, "run_times": ["a batch of r²SCAN relaxations in our DFT code, 74 runs (105 atoms): 14 to 607 s each on 16 vCPUs (AMD EPYC).", "a batch of r²SCAN single points in our DFT code, 6 runs (105 atoms): 11 to 14 s each on 16 vCPUs (AMD EPYC).", "a batch of HSE06 relaxations in our DFT code, 38 runs (2 to 105 atoms): 10 to 1,448 s each on 16 vCPUs (AMD EPYC).", "a batch of HSE06 single points in our DFT code, 7 runs (105 atoms): 33 to 213 s each on 16 vCPUs (AMD EPYC)."]}